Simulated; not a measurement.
{"formula": "Bi2MgIrO6", "space_group": "P2_1/c", "property": "Bader charges", "method": {"name": "r²SCAN, with Bader's analysis of the density", "program": "our DFT code", "known_error": "In our tests on over 100 crystals, our DFT code's and VASP's mean charges of an element differed by 0.01 e in the median, and by about 0.3 e at most, in perchlorates, where our DFT code's match a calculation with all the electrons."}, "notes": ["A Bader charge is not an oxidation state: in a salt it's usually smaller, and in an alloy it also counts how the atoms share the space.", "Our own script averages the atoms' charges, and gives any maximum of the density on a bond between two like atoms of a non-metal or metalloid to those atoms.", "Electrons between the atoms, as in an electride, count as an atom's unless the density has a maximum there.", "The values leave out spin–orbit coupling.", "The remaining notes are on the crystal's structure and ground state.", "Without a U, r²SCAN can turn an insulating oxide or halide with moments into a metal.", "The magnetic orders were compared without spin–orbit coupling, which is strong on Ir, and can change which is lowest.", "r²SCAN can give a metal moments that are too large, or that the real one lacks, and can choose the wrong order."], "caution": "The crystal's structure or ground state is in some doubt; see the notes after the results.", "structure": {"cell": {"a": 5.568, "b": 5.721, "c": 9.481, "beta": 124.01}, "sites": [["Bi", "4e", 0.2314, 0.0654, 0.727], ["Mg", "2a", 0, 0, 0], ["Ir", "2d", 0.5, 0, 0.5], ["O", "4e", 0.1637, 0.0331, 0.2572], ["O", "4e", 0.2034, 0.6808, 0.0221], ["O", "4e", 0.3466, 0.2284, 0.0598]], "relaxed_in": "r²SCAN", "starting_structure": "a calculated one from the Alexandria database"}, "values": {"mean_charges_e": {"Bi": 1.93, "Mg": 1.76, "Ir": 1.71, "O": -1.22}, "mean_basin_volumes_Å3": {"Bi": 17.3, "Mg": 4.7, "Ir": 12.1, "O": 12.3}}, "ground_state": {"method": "r²SCAN", "program": "our DFT code", "energy_above_hull_meV_per_atom": 54, "magnetic_order": "ferromagnetic", "kind_of_order_is_decided_in_this_method": false}, "notes_on_the_results": {"notes": ["The remaining notes are on the crystal's structure and ground state.", "The magnetic order is undecided, since the lowest states are too close to rank with confidence.", "Spin–orbit coupling takes the ground state's density of states at the Fermi level from 0.10 to 0.20 per eV per atom."]}, "run_times": {"this_property": ["Our DFT code, r²SCAN single point with Bader charges (20 atoms, 480 k-points, spin-polarised): 94 s on 16 vCPUs (AMD EPYC)."]}}